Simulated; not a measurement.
{"formula": "BaCeV2O8", "space_group": "P-3m1", "property": "relaxed structure and formation energy", "method": {"name": "r²SCAN", "program": "dft", "known_error": "On oxides and halides in our tests, it missed measured formation enthalpies by 0.07 eV per atom and volumes by 1% on average. Its competing phases and elements may have used any of our builds. Put on one zero, their energies agreed within 0.13 meV per atom in nine of ten, but about one magnetic run in fifty ended in another state."}, "notes": ["A learned potential took the relaxation's first steps, and DFT finished it. No distortion of lower symmetry was looked for, except any that an order of spins or orbitals brings, so the crystal may be unstable against one.", "The hull is built from a list of measured and predicted phases of these elements, in the same method. Most of those were relaxed by a learned potential and then loosely by DFT, which in a few left the potential's cell as it was.", "In our tests the cohesive energies of 22 transition metals missed by 0.4 eV per atom on average, and a compound carries its elements' errors in proportion.", "A label such as O1 counts that element's sites, in the structure's order.", "The formation energy is relative to bcc Ba, fcc Ce, bcc V and O₂ molecules.", "Our list of phases has no other structure of this formula, so none was compared.", "In our tests on thirteen oxides of pentavalent V, the gap in r²SCAN was from 13% narrower than the measured one to 30% wider, and more often wider."], "values": {"formation_energy_eV_per_atom": -3.032, "energy_above_hull_meV_per_atom": 30, "cohesive_energy_eV_per_atom": 6.21, "band_gap_eV": 2.18, "gap_is_direct": true, "least_direct_gap_eV": 2.18, "density_g_per_cm3": 3.93, "volume_Å3_per_atom": 17.85, "magnetic_order": "none", "dimensions_of_bonding": 3, "is_polar": false, "nearest_neighbours_Å": {"V–O": 1.64, "Ce–O": 2.23, "Ba–O": 2.83}, "neighbours": {"Ba": "12 O (6 at 2.83 and 6 at 3.30 Å)", "Ce": "6 O at 2.23 Å [CeO₆ octahedron, angles 80 to 100°]", "V": "4 O (1 at 1.64 and 3 at 1.73 Å) [VO₄ tetrahedron]", "O1": "1 V at 1.64 Å and 3 Ba at 3.30 Å", "O2": "1 V at 1.73 Å, 1 Ce at 2.23 Å and 1 Ba at 2.83 Å"}, "shortest_distances_of_other_pairs_Å": {"Ba–V": 3.73, "Ba–Ce": 3.78, "Ce–V": 3.88}, "lowest_mixture_of_other_formulas": [{"formula": "BaV2O6", "space_group": "C222", "share_of_atoms": 0.75, "formation_energy_eV_per_atom": -2.843, "structure_is_from": "the Materials Project"}, {"formula": "CeO2", "space_group": "Fm-3m", "share_of_atoms": 0.25, "formation_energy_eV_per_atom": -3.718, "structure_is_from": "the Materials Project"}], "energy_above_that_mixture_meV_per_atom": 30}, "structure": {"cell": {"a": 5.722, "c": 7.555}, "sites": [["Ba", "1a", 0, 0, 0], ["Ce", "1b", 0, 0, 0.5], ["V", "2d", "1/3", "2/3", 0.2303], ["O", "2d", "1/3", "2/3", 0.0133], ["O", "6i", 0.1675, 0.8325, 0.3028]], "relaxed_in": "r²SCAN", "before_relaxation": {"source": "a calculated one from the Alexandria database", "space_group": "P-3m1", "cell": {"a": 5.811, "c": 7.634}, "sites": [["Ba", "1a", 0, 0, 0], ["Ce", "1b", 0, 0, 0.5], ["V", "2d", "1/3", "2/3", 0.2332], ["O", "2d", "1/3", "2/3", 0.0142], ["O", "6i", 0.1667, 0.8333, 0.3053]]}}, "notes_on_the_results": {"notes": ["Through its 12 O, Ba shares faces with 2 Ce, and edges with 6 Ba and 6 V. Through its 6 O, Ce shares faces with 2 Ba, and corners with 6 V. Through its 4 O, V shares edges with 3 Ba, and corners with 3 Ce.", "No moments survive from a start with parallel spins.", "The band gap is direct, at Γ. The conduction bands are as low at A, to within 0.01 eV."]}, "run_times": {"relaxation_and_ground_state": ["The learned potential PET-OMat, first guess at the structure, which DFT may not use (12 atoms): 10 s on 4 vCPUs (AMD EPYC).", "r²SCAN single point, 2 runs (12 atoms): 14 s (48 k-points, spin-polarised) and 16 s (240 k-points) on 4 vCPUs (Intel Xeon).", "r²SCAN relaxation (12 atoms, 48 k-points, 6 steps): 14 s on 4 vCPUs (Intel Xeon).", "r²SCAN single point with band energies, 2 runs (12 atoms, 48 k-points): 9 s (bands at 8 k-points) and 15 s (bands at 39 k-points) on 4 vCPUs (Intel Xeon).", "Together these used 5.2 vCPU-minutes."]}}